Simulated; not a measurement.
{"formula": "Na3LiPb2O6", "space_group": "C2/m", "property": "refractive index and optical absorption", "method": {"name": "r²SCAN by independent particles, moved to HSE06's gap, without excitons, local fields, phonons or spin–orbit coupling", "program": "dft", "known_error": "In our tests on 54 crystals with direct gaps over 1.2 eV, it missed the refractive index measured below the gap by 3% on average, while Abbe numbers were about a quarter too high, and absorption near the edge was often only half the measured."}, "notes": ["If p, d or f levels of Pb form a band edge, spin–orbit coupling mixes them, which can brighten a weak or forbidden transition, though not one that parity forbids, and can shrink the spread between polarisations.", "The onsets share the error of HSE06's gap. In our tests on 150 semiconductors to which it gave 1 to 4 eV, HSE06 missed the measured gap by 0.3 eV on average, and was up to about 1 eV too narrow in ionic ones.", "The remaining notes are on the crystal's structure and ground state.", "The gap in r²SCAN is typically 20 to 30% too narrow, by our tests."], "values": {"refractive_index_at_long_wavelengths": 1.99, "electronic_permittivity": 3.95, "refractive_index_at_589_nm": 2.07, "refractive_index_at_589_nm_by_polarisation": {"perpendicular to the ab plane": 2.01, "along b": 2.1, "along a": 2.11}, "birefringence_at_long_wavelengths": 0.084, "birefringence_at_589_nm": 0.094, "abbe_number": 14, "onset_of_direct_absorption_at_1_per_μm_eV": 3.09, "onset_above_band_gap_eV": 0.36, "onset_of_direct_absorption_at_10_per_μm_eV": 3.54, "direct_absorption_at_589_nm_per_μm": 0, "efficiency_of_an_ideal_solar_cell_0.5_μm_thick_by_direct_absorption_percent": 3.6}, "structure": {"cell": {"a": 5.627, "b": 9.75, "c": 5.76, "beta": 108.86}, "sites": [["Na", "2a", 0, 0, 0], ["Na", "4g", 0, 0.3418, 0], ["Li", "2d", 0, 0.5, 0.5], ["Pb", "4h", 0, 0.1672, 0.5], ["O", "4i", 0.2281, 0, 0.7188], ["O", "8j", 0.2466, 0.3272, 0.7205]], "relaxed_in": "r²SCAN", "starting_structure": "a calculated one from the Open Quantum Materials Database"}, "ground_state": {"method": "r²SCAN", "program": "dft", "energy_above_hull_meV_per_atom": 0, "magnetic_order": "none"}, "notes_on_the_results": {"notes": ["Every transition is moved up by 0.83 eV, which makes the least direct gap 2.82 eV, as in HSE06. The band gap in HSE06 is 2.73 eV, and without phonons nothing is absorbed between the two.", "The transition across r²SCAN's least direct gap, at Γ, is forbidden or nearly so: its Kane energy 2|p|²/m is under 0.01 eV. The first transition at that point whose mean Kane energy is 1 eV or more lies 0.36 eV higher.", "Some polarisation reaches 1 per μm at 3.05 eV, and at 3.16 eV all of them do, a spread of 0.12 eV. The first polarisation lies at 44° from a and the last at 25° from a, 69° apart.", "Up to 10 eV, the mean ε₂, smoothed by 0.1 eV, has peaks of 2.6 at 4.6 eV, 3.1 at 5.8 eV and 7.0 at 8.5 eV.", "Sunlight (AM1.5G) offers 3.7 mA/cm² above the band gap of 2.73 eV, of which a film 500 nm thick on a mirror, with no reflection at its front, absorbs 1.6 by direct transitions. With only the radiative loss of a perfect absorber with that gap, a film's efficiency would be 3.6%."]}, "run_times": {"this_property": ["HSE06 single point with band energies (12 atoms, 4×4×4 k-mesh, bands at 1 k-point): 22 s on 16 vCPUs (Intel Xeon).", "r²SCAN single point with independent-particle optics (12 atoms, 5×5×5 k-mesh, 81 bands, k·p interpolation between the k-points): 52 s on 4 vCPUs (Intel Xeon).", "r²SCAN single point with independent-particle optics (12 atoms, 5×5×5 k-mesh, 1 k-point for the optics, 18 empty bands): 16 s on 4 vCPUs (Intel Xeon).", "Together these used 10 vCPU-minutes."]}}